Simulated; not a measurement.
{"formula": "Rh3IrPt12", "space_group": "P4/mmm", "property": "relaxed structure and formation energy", "method": {"name": "r²SCAN", "program": "dft", "known_error": "On alloys and other crystals with few anions or none in our tests, it missed measured formation enthalpies by 0.05 eV per atom and volumes by 1.5% on average. Its competing phases and elements may have used any of our builds. Put on one zero, their energies agreed within 0.13 meV per atom in nine of ten, but about one magnetic run in fifty ended in another state."}, "notes": ["A learned potential took the relaxation's first steps, and DFT finished it. No distortion of lower symmetry was looked for, except any that an order of spins or orbitals brings, so the crystal may be unstable against one.", "The values with spin–orbit coupling rest on a further run, with no atom moved and the spins started along c. All the others leave it out.", "The hull is built from a list of measured and predicted phases of these elements, in the same method. Most of those were relaxed by a learned potential and then loosely by DFT, which in a few left the potential's cell as it was.", "In our tests the cohesive energies of 22 transition metals missed by 0.4 eV per atom on average, and a compound carries its elements' errors in proportion.", "The states at the Fermi level are averaged over about 0.1 eV.", "A label such as Rh1 counts that element's sites, in the structure's order.", "The formation energy is relative to fcc Rh, fcc Ir and fcc Pt.", "Our list of phases has no other structure of this formula, so none was compared.", "A non-collinear magnetic order, of which none was calculated, may be lower.", "The magnetic orders were compared without spin–orbit coupling, which is strong on Rh, and can change which is lowest."], "caution": "Some of these results are doubtful; see the notes after them.", "values": {"formation_energy_eV_per_atom": 0.012, "energy_above_hull_meV_per_atom": 31, "cohesive_energy_eV_per_atom": 5.71, "band_gap_eV": 0.0, "states_at_fermi_level_per_eV_per_atom": 1.56, "unenhanced_sommerfeld_coefficient_mJ_per_K2_per_mol_of_atoms": 3.67, "density_g_per_cm3": 19.76, "volume_Å3_per_atom": 14.93, "magnetic_order": "antiferromagnetic", "kind_of_order_is_decided_in_this_method": false, "net_moment_μB_per_formula_unit": 0.0, "formation_energy_with_spin_orbit_eV_per_atom": 0.003, "band_gap_with_spin_orbit_eV": 0.0, "states_at_fermi_level_with_spin_orbit_per_eV_per_atom": 1.54, "dimensions_of_bonding": 3, "is_polar": false, "nearest_neighbours_Å": {"Ir–Pt": 2.76, "Pt–Pt": 2.76, "Rh–Pt": 2.76}, "neighbours": {"Rh1 and Rh2": "12 Pt at 2.76 to 2.77 Å [cuboctahedron]", "Ir": "12 Pt (8 at 2.76 and 4 at 2.77 Å) [cuboctahedron]", "Pt1, Pt3 and Pt4": "8 Pt at 2.76 to 2.77 Å and 4 Rh at 2.76 to 2.77 Å [cuboctahedron]", "Pt2": "8 Pt at 2.76 Å and 4 Ir at 2.77 Å [cuboctahedron]", "Pt5": "2 Rh at 2.76 Å, 2 Ir at 2.76 Å and 8 Pt (2 at 2.76 and 6 at 2.77 Å) [cuboctahedron]"}, "shortest_distances_of_other_pairs_Å": {"Rh–Ir": 3.9, "Rh–Rh": 3.91, "Ir–Ir": 3.91}, "lowest_mixture_of_other_formulas": [{"formula": "RhPt4", "space_group": "I4/m", "share_of_atoms": 0.898, "formation_energy_eV_per_atom": -0.02, "structure_is_from": "Alexandria"}, {"formula": "RhIr8", "space_group": "I4/mmm", "share_of_atoms": 0.07, "formation_energy_eV_per_atom": -0.012, "structure_is_from": "Alexandria"}, {"formula": "Pt", "share_of_atoms": 0.031}], "energy_above_that_mixture_meV_per_atom": 31}, "structure": {"cell": {"a": 3.91, "c": 15.62}, "sites": [["Rh", "1a", 0, 0, 0], ["Rh", "2g", 0, 0, 0.2502], ["Ir", "1b", 0, 0, 0.5], ["Pt", "1c", 0.5, 0.5, 0], ["Pt", "1d", 0.5, 0.5, 0.5], ["Pt", "2h", 0.5, 0.5, 0.2494], ["Pt", "4i", 0, 0.5, 0.1247], ["Pt", "4i", 0, 0.5, 0.375]], "relaxed_in": "r²SCAN", "before_relaxation": {"source": "a calculated one from the Alexandria database", "space_group": "P4/mmm", "cell": {"a": 3.939, "c": 15.784}, "sites": [["Rh", "1a", 0, 0, 0], ["Rh", "2g", 0, 0, 0.2502], ["Ir", "1b", 0, 0, 0.5], ["Pt", "1c", 0.5, 0.5, 0], ["Pt", "1d", 0.5, 0.5, 0.5], ["Pt", "2h", 0.5, 0.5, 0.2497], ["Pt", "4i", 0, 0.5, 0.1249], ["Pt", "4i", 0, 0.5, 0.3752]]}}, "notes_on_the_results": {"notes": ["The magnetic order is undecided, since the lowest states are too close to rank with confidence. DFT often gives a metal weak moments that the real one lacks, so this one's may not be real.", "Spin–orbit coupling takes its largest spin moment from 0.81 to 0.21 μB."]}, "run_times": {"relaxation_and_ground_state": ["The learned potential PET-MAD, first guess at the structure, which DFT may not use (16 atoms): 10 s on 4 vCPUs (Intel Xeon).", "r²SCAN single point, 5 runs (16 atoms): from 23 s (196 k-points, light settings) to 80 s (200 k-points, spin-polarised, light settings) on 4 vCPUs (Intel Xeon), summing to 4.3 min.", "r²SCAN single point, 11 runs (spin-polarised): from 24 s (16 atoms, 256 k-points, light settings) to 4.5 min (32 atoms, 128 k-points, light settings) on 16 vCPUs, summing to 17 min.", "r²SCAN relaxation, 2 runs (16 atoms, 196 k-points, spin-polarised, 5 steps): 33 to 63 s each on 16 vCPUs (Intel Xeon).", "r²SCAN single point (32 atoms, 100 k-points, spin-polarised, light settings): 2.7 min on 16 vCPUs (Intel Xeon).", "r²SCAN single point with band energies (32 atoms, 576 k-points, bands at 77 k-points, spin-polarised): 2.6 min on 16 vCPUs (Intel Xeon).", "r²SCAN single point with density of states (32 atoms, 64 k-points, 512-point k-mesh for the density of states, spin-polarised): 2.0 min on 16 vCPUs (Intel Xeon).", "r²SCAN+SOC single point with density of states (32 atoms, 64 k-points, 512-point k-mesh for the density of states): 3.1 min on 16 vCPUs (AMD EPYC).", "Together these used 8.0 vCPU-hours."]}}